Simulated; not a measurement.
{"reaction": "[VO₂(H₂O)₄]⁺ + C₂H₄O₂ ⇌ [VO₂(C₂H₄O₂)(H₂O)₃]⁺ + H₂O", "what": "Exchange of hydroxide, oxide or water for C₂H₄O₂, to give V(V) with 1 × acetate, at a net charge of +1", "ligand": {"name": "acetate", "as_a_neutral_molecule": "C₂H₄O₂", "SMILES_without_its_movable_protons,_and_with_its_donors_numbered": "[O-:1]C(C)=[O:2]"}, "about": "An equilibrium in water at 25 °C and infinite dilution, of the sort that decides what wet etches, cleans and polishes dissolve and keep in solution. A complex here has one central atom, and is given in its lowest form found, with whatever number of bound waters that has. Ions and ligands are crossed to fill series, so many of these species would really precipitate, polymerise or react further, or form too slowly to be seen, and none of that is considered.", "series": ["Exchange of hydroxide, oxide or water for C₂H₄O₂, to give M(V) with 1 × acetate, at a net charge of +1", "Exchange of hydroxide, oxide or water for L, with a charge of 0, to give V(V) with 1 × L, at a net charge of +1", "Exchange of hydroxide, oxide or water for C₂H₄O₂, to give V(V) with n × acetate, at a net charge of +1", "Exchange of hydroxide, oxide or water for C₂H₄O₂, to give V(V) with 1 × acetate, at a net charge of q"], "method": {"solvent": "There are two models of the water, both inside a continuum. The fuller one gives each solute 12 explicit outer waters, beyond any that are bound to its centre. The other has no outer waters. The continuum has no hydrogen bonds, and hydrates small or highly charged ions too weakly, so without outer waters a reaction that neutralises charge is often too favourable by many powers of ten.", "structures": "The learned potential OrbMol-v2, with a cheap continuum and corrections from DFT, searched the number of bound waters, the donors, the protons' places, the shape and the conformation. The lowest forms were then relaxed in B3LYP-D4 by PySCF, in C-PCM water with SMD's radii, with def2-SVP on H to F, def2-TZVP on heavier atoms (less the main groups' f functions), and diffuse functions on N, chalcogens and halogens. They were ranked by their free energy in ωB97M-V, the main method, less 8 kJ/mol for each bound water, which is our estimate of its gain from outer waters. The lowest was given outer waters, as were any close second and any likely form with one or two more bound waters, which may last only among outer ones. The lowest of those was then taken, by that method and the potential's vibrations, or by DFT's own where those were in doubt. It's used in every method. The model with no outer waters uses the form from which that cluster was begun, which needn't be its own lowest. Except under its clusters, a species is described below as it is with no outer waters.", "outer_waters": "The learned potential searched about 250 arrangements of the outer waters on that form, and B3LYP-D4 relaxed the whole of the likeliest cluster in which the solute keeps its protons and ligands. Its vibrations are from one-sided differences of DFT's forces, less the potential's estimate of their anharmonic error. A solute X has the chemical potential of X(H₂O)₁₂, less that of (H₂O)₁₂ at a twelfth of the liquid's concentration. One minimum so stands for the liquid's many arrangements. Bound waters may come off as it relaxes, which leaves more than 12 outer ones, and those further ones are subtracted at water's own chemical potential. The solute's conformation isn't searched again among the waters, so it may keep an inner hydrogen bond that they would really open. A free ligand, or an ion with only water's ligands, usually has the mean of two or three independent searches. Any CCSD(T) value with outer waters is ωB97M-V's, plus what CCSD(T) changes in the reaction without them, in which each proton is for this counted as H₃O⁺ less H₂O. There is none if a species has another form among the waters.", "free_energies": "All methods share the terms for nuclear motion: a rigid rotor with B3LYP-D4's unscaled harmonic vibrations, from differences of its forces, with Grimme's free-rotor entropy for modes under about 100 cm⁻¹. Small imaginary wavenumbers, which waters' nearly free turns often give, count as real. The terms include the spin's multiplicity and the symmetry number, which for a complex and its clusters is that of its donors on the nearest ideal polyhedron, halved if it's chiral and its ligand isn't. A linear complex has the whole molecule's, if that is larger. Other forms, conformers and orbital degeneracy aren't counted. Solutes are at 1 mol/L, and water is the pure liquid.", "stand_ins": "So it searched again, with a closed-shell element standing in for the centre, for the outer waters of [VO₂(H₂O)₄]⁺, and for the outer waters of [VO₂(C₂H₄O₂)(H₂O)₃]⁺. DFT relaxed both results with the real element, and the second was taken if it was clearly lower or a new form.", "energies": "Final energies are single points by PySCF, in the def2-TZVPD basis with density fitting, in SMD's continuum of water at 25 °C, with SMD18's radii for Br and I and at least 2 Å for each metal. Elements past Kr have def2's scalar-relativistic core potentials, and there is no other relativity, no spin–orbit coupling and no counterpoise correction. The second continuum is C-PCM, with 1.2 times the van der Waals radii (1.32 Å for H, and at least 2.4 Å for metals) and no surface tensions. The values in a vacuum are on the same structures. There most ions with two or more negative charges don't bind their last electrons, which only the basis holds in. CCSD(T) is a composite estimate of its basis limit in a vacuum, with ωB97M-V's solvation energy added: Hartree–Fock in quadruple zeta, MP2's correlation extrapolated from triple and quadruple zeta (both by PySCF), and Psi4's DLPNO-CCSD(T) less its local MP2 in triple zeta, with its normal cut-offs, but for a tight one on pairs and looser ones on triples. The bases are jun-cc-pV(n+d)Z for H, B to F and Al to Cl, cc-pwCVnZ for the d block, and aug-cc-pwCVnZ less its highest diffuse shell for the heavier p block, with core potentials from Cu on. The d block's outer cores and the heavier p block's d shells are correlated, and other cores are frozen. On 14 small reactions of ours, the local approximation was 0.014 eV (0.6% of their mean size) from canonical CCSD(T) on average, and at most 0.04 eV (3%), and bound every complex a little too weakly. The local approximation can err more for a metal's oxo ions than for other species. On seven such reactions it was within 0.04 eV of canonical CCSD(T) for four, and off by 1.0, 2.2 and 2.3 powers of ten for the rest, the last being for HMnO₄'s pKa with no outer waters, which it puts at −2.0 against the canonical −4.3 (about 50% off).", "water": "With outer waters, a water molecule's chemical potential is the step from (H₂O)₁₂ to (H₂O)₁₃, by the means of about 16 searches of each. Without them, it's that of one molecule in the continuum, at 55.34 mol/L.", "properties": "Charges, spins and Wiberg's bond orders are of ωB97M-V's orbitals in SMD, in intrinsic atomic orbitals that are built on the free atoms' Hartree–Fock orbitals. The frontier levels are that calculation's too, where the lowest empty one is often a diffuse state, and the dipole is about the centre of mass.", "tests": "Of 464 species that were searched again with twice the starts, 13 came out over 14 kJ/mol lower with outer waters, which is 2.5 powers of ten in a constant, and 13 as much higher. The largest fall was 25 kJ/mol. Of 925 searches of outer waters on ions that had several, 1 ended over 25 kJ/mol above their middle one, or the lower of two. Such a stray is left out, but wouldn't be noticed in a complex with a ligand, which nearly always has only one. In 189 reactions with no outer waters, ωB97M-V/def2-QZVPPD was 2.9 kJ/mol from the main method on average (4.2% of their free energies' mean size). In 189 reactions with no outer waters, ωB97M-V by Psi4 was 0.9 kJ/mol from the main method on average (1.3% of their free energies' mean size).", "runs": "The runs below include those on rival forms, whose warnings needn't apply to the forms that are used."}, "results": [{"model": "with 12 outer waters", "equation": "[VO₂(H₂O)₄]⁺ + C₂H₄O₂ ⇌ [VO₂(C₂H₄O₂)(H₂O)₃]⁺ + H₂O", "known_error": "We found too few measured constants of this sort to check it. As a rough guide, this is the check of our binding constants. Against 553 binding constants that were measured, or follow from measured constants, ωB97M-V's values with 12 outer waters were 2.5 powers of ten off on average (50% of their mean size), with a mean error of +1.8.", "scatter": "Independent searches of one solute's outer waters scatter by about 6 kJ/mol, which here is a standard deviation of about 1.3 in the value.", "log₁₀ K of exchange": {"ωB97M-V": -0.7, "PBE0-D3(BJ)": -0.3, "r²SCAN-D4": -0.9}}, {"model": "with no outer waters", "equation": "[VO₂(H₂O)₄]⁺ + C₂H₄O₂ ⇌ [VO₂(C₂H₄O₂)(H₂O)₃]⁺ + H₂O", "known_error": "We found too few measured constants of this sort to check it. As a rough guide, this is the check of our binding constants. Against 553 binding constants that were measured, or follow from measured constants, ωB97M-V's values with no outer waters were 9.3 powers of ten off on average (185% of their mean size), with a mean error of +9.3.", "log₁₀ K of exchange": {"ωB97M-V": -0.4, "PBE0-D3(BJ)": 0.1, "r²SCAN-D4": 0.3, "LC-ωPBE-D3(BJ)": -0.3}, "in_another_continuum": {"ωB97M-V in C-PCM": 0.0}}], "free_energy's_parts_kJ_per_mol": {"ωB97M-V energy in a vacuum": -70.7, "ωB97M-V SMD solvation": 56.9, "B3LYP-D4 nuclear motion, with spin and symmetry": 16.0, "total with no outer waters": 2.2, "ωB97M-V change to the model with outer waters": 1.6, "total with 12 outer waters": 3.8}, "species": [{"species": "[VO₂(H₂O)₄]⁺", "spin": "singlet", "coordination_number": 6, "shape": "distorted octahedral", "opposite_each_other": ["H₂O and H₂O", "H₂O and O", "H₂O and O"], "bonds_to_the_centre": [{"donor": "O", "B3LYP-D4_lengths_Å": [1.603, 1.603], "ωB97M-V_bond_orders": [1.93, 1.93]}, {"donor": "H₂O", "B3LYP-D4_lengths_Å": [2.057, 2.058, 2.253, 2.256], "ωB97M-V_bond_orders": [0.34, 0.34, 0.18, 0.18]}], "ωB97M-V_charges_e": {"V": 1.41, "H₂O, on average": 0.17, "O, on average": -0.55}, "most_positive_proton": {"on": "O", "ωB97M-V_charge_e": 0.45, "B3LYP-D4_bond_length_Å": 0.973}, "ωB97M-V_levels_eV": {"highest filled": -10.838, "lowest empty": -0.343}, "ωB97M-V_dipole_D": 14.75, "ωB97M-V_SMD_solvation_energy_kJ_per_mol": -408.0, "CCSD_T1_diagnostic": 0.0284, "B3LYP-D4_zero_point_energy_kJ_per_mol": 280.5, "symmetry_number": 2, "searched": {"relaxations by the learned potential": 264, "constitutions ranked by DFT": 20, "forms that DFT began to relax": 6}, "other_forms": [{"form": "[VO₂(H₂O)₃]⁺", "spin": "singlet", "shape": "trigonal bipyramidal", "donors": {"H₂O": 3, "O": 2}, "free_energy_above_it_with_no_outer_waters_kJ_per_mol": {"ωB97M-V": 1.6, "PBE0-D3(BJ)": -1.0, "r²SCAN-D4": 6.1, "LC-ωPBE-D3(BJ)": -2.3}}, {"form": "[VO(OH)₂(H₂O)]⁺", "spin": "singlet", "shape": "tetrahedral", "donors": {"O": 1, "H₂O": 1, "OH": 2}, "free_energy_above_it_with_no_outer_waters_kJ_per_mol": {"ωB97M-V": 14.8, "PBE0-D3(BJ)": 5.2, "r²SCAN-D4": 15.1, "LC-ωPBE-D3(BJ)": 8.6}}], "its_clusters_with_outer_waters": [{"hydrogen_bonds_given_to_the_outer_waters": 8, "hydrogen_bonds_taken_from_them": 4, "ωB97M-V_charge_on_them_e": 0.47, "B3LYP-D4_bonds_to_the_centre_Å": {"O": [1.614, 1.616], "H₂O": [2.021, 2.034, 2.223, 2.29]}, "ωB97M-V_chemical_potential_less_that_with_no_outer_waters_kJ_per_mol": -29.9}, {"hydrogen_bonds_given_to_the_outer_waters": 8, "hydrogen_bonds_taken_from_them": 4, "ωB97M-V_charge_on_them_e": 0.47, "B3LYP-D4_bonds_to_the_centre_Å": {"O": [1.613, 1.618], "H₂O": [2.015, 2.041, 2.238, 2.266]}, "ωB97M-V_chemical_potential_less_that_with_no_outer_waters_kJ_per_mol": -30.5}, {"hydrogen_bonds_given_to_the_outer_waters": 8, "hydrogen_bonds_taken_from_them": 3, "ωB97M-V_charge_on_them_e": 0.52, "B3LYP-D4_bonds_to_the_centre_Å": {"O": [1.615, 1.62], "H₂O": [2.019, 2.035, 2.179, 2.3]}, "ωB97M-V_chemical_potential_less_that_with_no_outer_waters_kJ_per_mol": -39.1}]}, {"species": "C₂H₄O₂", "spin": "singlet", "the_ligands'_movable_protons_are_on": {"carboxyl O": 1}, "most_positive_proton": {"on": "O", "ωB97M-V_charge_e": 0.427, "B3LYP-D4_bond_length_Å": 0.976}, "ωB97M-V_most_negative_donor's_charge_e": -0.61, "ωB97M-V_levels_eV": {"highest filled": -10.77, "lowest empty": 0.988}, "ωB97M-V_dipole_D": 2.73, "ωB97M-V_SMD_solvation_energy_kJ_per_mol": -27.4, "CCSD_T1_diagnostic": 0.0145, "B3LYP-D4_zero_point_energy_kJ_per_mol": 159.4, "symmetry_number": 1, "searched": {"relaxations by the learned potential": 132, "constitutions ranked by DFT": 1, "forms that DFT began to relax": 3}, "its_clusters_with_outer_waters": [{"hydrogen_bonds_given_to_the_outer_waters": 1, "hydrogen_bonds_taken_from_them": 2, "ωB97M-V_charge_on_them_e": 0.03, "ωB97M-V_chemical_potential_less_that_with_no_outer_waters_kJ_per_mol": 9.3}, {"hydrogen_bonds_given_to_the_outer_waters": 1, "hydrogen_bonds_taken_from_them": 3, "ωB97M-V_charge_on_them_e": -0.03, "ωB97M-V_chemical_potential_less_that_with_no_outer_waters_kJ_per_mol": 13.1}, {"hydrogen_bonds_given_to_the_outer_waters": 1, "hydrogen_bonds_taken_from_them": 2, "ωB97M-V_charge_on_them_e": 0.03, "ωB97M-V_chemical_potential_less_that_with_no_outer_waters_kJ_per_mol": 9.5}]}, {"species": "[VO₂(C₂H₄O₂)(H₂O)₃]⁺", "spin": "singlet", "coordination_number": 6, "shape": "distorted octahedral", "opposite_each_other": ["H₂O and H₂O", "H₂O and O", "O and carboxyl O of C₂H₄O₂"], "bonds_to_the_centre": [{"donor": "carboxyl O of C₂H₄O₂", "B3LYP-D4_lengths_Å": [2.263], "ωB97M-V_bond_orders": [0.18]}, {"donor": "O", "B3LYP-D4_lengths_Å": [1.595, 1.622], "ωB97M-V_bond_orders": [1.98, 1.81]}, {"donor": "H₂O", "B3LYP-D4_lengths_Å": [2.05, 2.051, 2.203], "ωB97M-V_bond_orders": [0.35, 0.35, 0.2]}], "ωB97M-V_charges_e": {"V": 1.42, "C₂H₄O₂": 0.06, "O, on average": -0.53, "H₂O, on average": 0.2}, "the_ligands'_movable_protons_are_on": {"carboxyl O": 1}, "most_positive_proton": {"on": "O", "ωB97M-V_charge_e": 0.451, "B3LYP-D4_bond_length_Å": 0.973}, "ωB97M-V_levels_eV": {"highest filled": -10.863, "lowest empty": -0.589}, "ωB97M-V_dipole_D": 11.77, "ωB97M-V_SMD_solvation_energy_kJ_per_mol": -347.7, "CCSD_T1_diagnostic": 0.0264, "B3LYP-D4_zero_point_energy_kJ_per_mol": 379.8, "symmetry_number": 1, "searched": {"relaxations by the learned potential": 528, "constitutions ranked by DFT": 79, "forms that DFT began to relax": 15}, "other_forms": [{"form": "[VO₂(C₂H₄O₂)(H₂O)₂]⁺", "spin": "singlet", "shape": "trigonal bipyramidal", "donors": {"carboxyl O of C₂H₄O₂": 1, "O": 2, "H₂O": 2}, "the_ligands'_movable_protons_are_on": {"carboxyl O": 1}, "free_energy_above_it_with_no_outer_waters_kJ_per_mol": {"ωB97M-V": 5.4, "PBE0-D3(BJ)": 1.5, "r²SCAN-D4": 7.7, "LC-ωPBE-D3(BJ)": 2.2}}, {"form": "[VO(C₂H₃O₂)(OH)(H₂O)₂]⁺", "spin": "singlet", "shape": "octahedral", "donors": {"carboxyl O of C₂H₃O₂": 2, "OH": 1, "O": 1, "H₂O": 2}, "free_energy_above_it_with_no_outer_waters_kJ_per_mol": {"ωB97M-V": 8.4, "PBE0-D3(BJ)": 8.7, "r²SCAN-D4": 5.3, "LC-ωPBE-D3(BJ)": 8.0}}], "B3LYP-D4_harmonic_wavenumbers_cm⁻¹": "18 49 60 87 124 131 141 170 173 182 192 203 216 250 255 269 282 366 398 415 445 481 520 524 584 599 639 726 734 849 924 937 1015 1023 1048 1311 1356 1396 1421 1451 1557 1583 1589 1674 3050 3136 3179 3187 3713 3717 3746 3788 3789 3826", "B3LYP-D4_atoms_Å": "V 0.000 0.000 0.000; O 1.851 -1.203 0.497; C 3.014 -1.032 0.099; C 4.144 -1.917 0.508; O 3.329 -0.067 -0.733; H 4.376 -2.585 -0.338; H 5.041 -1.317 0.715; H 3.862 -2.519 1.379; O 0.871 0.932 -1.001; O 0.543 1.059 1.669; O -1.513 0.494 -0.101; O -0.253 -1.575 -1.289; O -0.552 -1.439 1.575; H 2.502 0.445 -0.966; H 1.486 1.292 1.739; H 0.293 0.645 2.514; H 0.507 -2.175 -1.387; H -1.031 -2.137 -1.124; H -1.444 -1.818 1.516; H 0.059 -2.184 1.700", "its_clusters_with_outer_waters": [{"hydrogen_bonds_given_to_the_outer_waters": 6, "hydrogen_bonds_taken_from_them": 3, "ωB97M-V_charge_on_them_e": 0.44, "B3LYP-D4_bonds_to_the_centre_Å": {"carboxyl O of C₂H₄O₂": [2.583], "O": [1.59, 1.65], "H₂O": [1.98, 2.008, 2.095]}, "ωB97M-V_chemical_potential_less_that_with_no_outer_waters_kJ_per_mol": -30.0}], "the_first_cluster's_B3LYP-D4_atoms_Å": "V 0.000 0.000 0.000; O 1.450 -2.134 -0.137; C 2.558 -2.190 -0.673; C 3.394 -3.426 -0.730; O 3.102 -1.125 -1.234; H 2.836 -4.286 -0.342; H 3.715 -3.609 -1.766; H 4.302 -3.266 -0.127; O 1.310 0.681 -0.736; O 0.854 -0.018 1.786; O -1.058 1.174 0.172; O -0.654 -0.883 -1.680; O -1.231 -1.469 0.847; H 2.474 -0.339 -1.104; H 1.845 0.180 1.848; H 0.667 -0.761 2.439; H 0.000 -0.864 -2.453; H -0.924 -1.837 -1.582; H -1.873 -1.151 1.553; H -0.882 -2.343 1.127; O -1.112 -3.535 -1.581; H -1.981 -3.882 -1.839; H -0.957 -3.868 -0.681; O 0.948 -3.749 -3.458; H 0.257 -3.788 -2.759; H 1.738 -4.140 -3.056; O 0.138 -3.759 1.543; H 0.787 -3.447 0.871; H 0.063 -4.720 1.447; O 3.211 -1.347 4.226; H 3.909 -2.001 4.075; H 3.353 -0.654 3.537; O -1.522 -1.099 4.969; H -0.707 -1.470 4.549; H -1.868 -1.811 5.529; O 1.005 -1.036 -3.692; H 1.877 -0.702 -3.430; H 1.093 -2.024 -3.669; O -2.899 -0.599 2.681; H -2.482 -0.798 3.560; H -3.735 -1.089 2.674; O 0.644 -1.946 3.557; H 1.589 -1.887 3.849; H 0.552 -2.749 2.998; O 3.360 0.516 2.185; H 3.369 1.507 2.240; H 4.056 0.275 1.525; O 3.234 3.227 2.121; H 2.721 3.325 1.279; H 2.663 3.601 2.810; O 5.290 -0.123 0.338; H 4.734 -0.553 -0.339; H 5.897 -0.817 0.640; O 1.849 3.343 -0.244; H 2.391 3.687 -0.971; H 1.657 2.409 -0.489"}], "run_times": ["a search by a learned potential (OrbMol-v2, with a cheap continuum), with single points by B3LYP-D4 in C-PCM water in PySCF, 4 runs (3 to 23 atoms): 18 to 375 s each on 8 vCPUs (AMD EPYC).", "relaxation of the likeliest forms by B3LYP-D4 in C-PCM water, in PySCF, 4 runs (15 to 20 atoms): 112 to 1,057 s each on 8 vCPUs (AMD EPYC, Intel Xeon).", "a search by a learned potential (OrbMol-v2, with a cheap continuum), with single points and forces by B3LYP-D4 in C-PCM water in PySCF, 3 runs (18 to 23 atoms): 190 to 646 s each on 8 vCPUs (AMD EPYC, Intel Xeon).", "relaxation of the likeliest forms by B3LYP-D4 in C-PCM water, in PySCF, 2 runs (3 to 8 atoms): 17 to 38 s each on 4 vCPUs (AMD EPYC).", "vibrations by B3LYP-D4 in C-PCM water, in PySCF, 4 runs (3 to 12 atoms): 5 to 285 s each on 4 vCPUs (AMD EPYC).", "def2-TZVPD single points in PySCF, in four functionals in SMD water, and in ωB97M-V also in C-PCM and a vacuum, 15 runs (3 to 20 atoms): 11 to 924 s each on 4 vCPUs (AMD EPYC).", "vibrations by B3LYP-D4 in C-PCM water, in PySCF, 4 runs (15 to 20 atoms): 190 to 476 s each on 16 vCPUs (AMD EPYC, Intel Xeon).", "a search for forms with more bound waters by a learned potential (OrbMol-v2, with a cheap continuum), with single points by B3LYP-D4 in C-PCM water in PySCF, 2 runs (18 to 23 atoms): 81 to 161 s each on 8 vCPUs (AMD EPYC).", "a search of outer waters by a learned potential (OrbMol-v2, with a cheap continuum), 7 runs (44 to 56 atoms): 580 to 1,444 s each on 32 vCPUs (AMD EPYC, Intel Xeon).", "relaxation with outer waters by B3LYP-D4 in C-PCM water, in PySCF, 11 runs (44 to 56 atoms): 288 to 2,150 s each on 16 vCPUs (AMD EPYC, Intel Xeon).", "a search of outer waters by a learned potential (OrbMol-v2, with a cheap continuum), with a closed-shell stand-in for the centre, 4 runs (51 to 56 atoms): 769 to 1,587 s each on 32 vCPUs (AMD EPYC, Intel Xeon).", "vibrations with outer waters by B3LYP-D4 in C-PCM water, in PySCF, 11 runs (44 to 56 atoms): 1,165 to 3,164 s each on 32 vCPUs (AMD EPYC, Intel Xeon).", "def2-TZVPD single points in PySCF, in three functionals in SMD water, 3 runs (51 atoms): 1,116 to 1,316 s each on 16 vCPUs (AMD EPYC, Intel Xeon).", "def2-TZVPD single points in PySCF, in three functionals in SMD water, 3 runs (44 atoms): 1,020 to 1,484 s each on 8 vCPUs (AMD EPYC, Intel Xeon).", "def2-TZVPD single points in PySCF, in three functionals in SMD water (56 atoms): 894 s on 32 vCPUs (AMD EPYC)."]}